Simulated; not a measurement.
{"formula": "K3Rh2IrO6", "space_group": "C2/m", "property": "spin–orbit splittings at the band edges", "method": {"name": "r²SCAN with spin–orbit coupling", "program": "dft", "known_error": "In our tests on 11 semiconductors with no atom heavier than tellurium, r²SCAN's split-off energies were typically 5% under the measured ones (in Carrier and Wei, arXiv:cond-mat/0403409), while its gaps are usually too narrow, and its spin splittings have had only one test against measurement (Sakano et al., arXiv:1205.3005)."}, "notes": ["The bands, and so the gap, were made self-consistent with spin–orbit coupling, with no atom moved.", "The crystal has an inversion, which with time reversal keeps every level twofold, so no band's spins are split.", "Coordinates of k are in the reciprocal axes of the conventional cell.", "The remaining notes are on the crystal's structure and ground state.", "In our tests on compounds of Rh, Ir, Pd, Pt or Au with oxygen or a halogen, the gap in r²SCAN was typically 30 to 50% narrower than HSE06's, which may itself be too wide.", "With spin–orbit coupling a gap in r²SCAN is usually too narrow, so it needn't be nearer the real one than the gap without."], "structure": {"cell": {"a": 5.581, "b": 9.667, "c": 5.936, "beta": 108.26}, "sites": [["K", "2a", 0, 0, 0], ["K", "4g", 0, 0.3336, 0], ["Rh", "4h", 0, 0.1667, 0.5], ["Ir", "2d", 0, 0.5, 0.5], ["O", "4i", 0.2222, 0, 0.6675], ["O", "8j", 0.2227, 0.3332, 0.6676]], "relaxed_in": "r²SCAN", "starting_structure": "a calculated one from the Alexandria database"}, "values": {"r²SCAN_gap_without_the_coupling_eV": 1.6, "r²SCAN_gap_with_the_coupling_eV": 1.46, "valence_top_at": "near k = (0.25, 0, −0.04)", "conduction_bottom_at": "near k = (0.71, 0, −0.23)", "valence_spin_splitting_meV": 0, "valence_spin_splitting_coefficient_α_eV_Å": 0, "conduction_spin_splitting_meV": 0, "conduction_spin_splitting_coefficient_α_eV_Å": 0}, "ground_state": {"method": "r²SCAN", "program": "dft", "energy_above_hull_meV_per_atom": 17, "magnetic_order": "none"}, "notes_on_the_results": {"notes": ["Without the coupling, neither edge is a threefold level that lies clear of the other bands, so no split-off energy is given."]}, "run_times": {"this_property": ["r²SCAN+SOC single point with band energies (12 atoms, 4×4×4 k-mesh, with a search for the band edges over many further k-points): 11 s on 16 vCPUs (Intel Xeon)."]}}